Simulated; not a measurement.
{"film": "amorphous In–Sn oxide (In:Sn = 1:1)", "defect": "one added H", "series": "Added H atoms in amorphous In–Sn oxide (In:Sn = 1:1), from site to site", "method": "Plane-wave PAW DFT in our DFT code, at the one k-point (¼, ¼, ¼) and at the film's own fixed lattice. r²SCAN found the structures, with the middle of a smooth cutoff at 330 eV in the searches and then at 540 eV. HSE06, DD-PBE0 and HISS are single points at those structures, at 510 eV. DD-PBE0 has 1/ε∞ = 0.252 of exact exchange, by the film's calculated ε∞, and HISS is a double range-separated hybrid. An even number of electrons was relaxed without spin, and then tested for a lower magnetic state in r²SCAN, but in the hybrids only at saddles with a narrow gap. \"HSE06, relaxed\" is no single point, but has each structure converged again in HSE06. At each charge DFT relaxed starting structures about the site, and for a full shell that stayed there a learned potential proposed more. The lowest form at the site was taken, which needn't be the lowest in the cell. Where hops were searched, it then settled, step by step, into any lower minimum that it reaches with its electrons kept, either over less than 0.2 eV or, if that minimum is no hop away, by a way no higher than its lowest hop. Values are for the settled form unless they say otherwise. H was searched throughout one sphere, of radius 3.5 Å about an O, so its forms lie at different places. At +1 it's a hydroxyl. At −1 it was searched as H⁻ on metal, and separately as a hydroxyl beside two electrons that metals trap within 4.2 Å of the H, and a level takes the lower of those in each method unless it says otherwise. That second search mostly began by drawing two metals together as the O between them made way, or by making room for a lone pair on any Sn, Sb or Ge. It had no learned potential, hops or settling, so how fast its form arises is unknown, and charge 0 wasn't started from it. A hop moves an O or H by over 1.5 Å to another site, or changes what an H is bonded to. It keeps any trapped electrons at every minimum and saddle on its way, and in r²SCAN has a barrier back of at least 0.15 eV. Its barrier is r²SCAN's highest saddle over the start, with no zero-point energy or correction for images. Where it has several, those within 0.1 eV of that one were tested too, and some lower ones, as where its prefactor is large. Its rate adds the waiting time over any of them that lengthens the wait by a quarter or more in some method. An untested one may still be the slowest. A rate is along that one way, and counts no time in any minimum but the start. A hop's end may fall further. A single hop may be undone, so these aren't the activation energies of diffusion. Climbing-image nudged elastic bands (NEBs) ran towards the likeliest neighbouring minima. A saddle was sought at each hump, and any that converged was relaxed down both sides, until saddles, or NEBs with no hump, joined the two ends, or a few rounds had run. The lowest hops found are given, with each sort of end in turn. Rates are from harmonic transition-state theory with quantum modes and no thermal expansion, times Skodje and Truhlar's tunnelling factor for a parabolic barrier. A prefactor is one saddle's rate divided by exp(−barrier/kT), so it includes the zero-point energy, which the barrier leaves out. Every method's rate has r²SCAN's prefactor, in which any other mode within 15 cm⁻¹ of zero counts as 15. The modes are the whole cell's, at the lower cutoff. Structures and charges are r²SCAN's. A metal counts as bonded to O and to H within 2.65 and 2.45 Å for In and 2.6 and 2.35 Å for Sn. A bond to O is broken or made if it passes that by 0.15 Å on both sides. Coordinates are in Å from the O, the vacant site, the H or the middle of two H.", "film's_making": "The film is modelled by 6 cubic and periodic cells of 154 atoms, with no surface and no hydrogen of their own. They're fully oxidised (In at +3, Sn at +4), so no cation dopes them, and they have no carriers. A learned potential cooled each from a melt, at 30 K/ps from 1,900 to 700 K, at no pressure. Its cations began mixed at random, and cells so small can't show whether they would separate. 1 more of this film's cells was dropped for beginning to crystallise. r²SCAN relaxed the cells to zero pressure, though a cube keeps a shear stress, mostly of 1 to 2 GPa, and aged them: it put a vacancy (neutral, and +2) or a proton at each O, or a hydride beside each metal atom, relaxed, undid that and relaxed again, and kept forms that were over 0.04 eV lower with no O–O or metal–metal bond. A wider search can still find lower ones. A sputtered or ALD film isn't made so, and its structure may differ.", "known_errors": "A random sample of defects was repeated, across some tens of amorphous oxides of In or Sn with various other cations. At the same structures, 55 r²SCAN barriers differed in VASP by 0.04 eV (root mean square; 5% of their mean). Against the RPA at the same structures, 227 barriers differed by 14% of their mean in r²SCAN, 8% in HSE06, 7% in DD-PBE0 and 18% in HISS (root mean squares). On average r²SCAN's were 7% lower, and HISS's 7% higher. The following tests are of the same methods in amorphous In–Ga–Zn oxides, and not in this film. At 34 sites r²SCAN's search was repeated with twice the effort and another seed. Of their 50 lowest barriers, 37 stayed within 0.05 eV. The rest moved by a median of 24%, and three several-fold, mostly as the defect began in another form. At the full cutoff and with opposite finite differences, 12 hops' r²SCAN prefactors moved by 0.08 of a decade (root mean square; 20%), but the harmonic approximation itself wasn't tested. Converged again in cells eight times as large, in r²SCAN at the lower cutoff, 61 barriers moved by 0.10 eV (root mean square; 12% of their mean), and most where the defect rearranges the film widely. Nine more had saddles whose filled level lay over r²SCAN's conduction edge or within 0.3 eV of it, and at least four of those ionised. Even with their electrons kept at the defect, the nine fell by 25% on average (17% in HSE06 at those structures), and two by over 75%. ", "lab_check": "Nothing that this method gives for defects in this film has been checked against measurements. Against six measured amorphous oxides with Sn or Mg, HSE06's gaps were on average 31% too narrow, and HISS's and DD-PBE0's 12 and 15% off (root mean squares). What follows is of the same method in oxides of In, Ga and Zn alone. We found no measurement of single hops in a film, or of H⁻'s, so only H⁺'s long-range diffusion was tested. For H⁺ in crystalline In₂O₃, HSE06's diffusivity at 450 °C was 6 times the measured one, within our bar of 30 times, but its activation energy was 44% (0.21 eV) too high, which misses our bar of 25%. In amorphous InGaZnO₄, HSE06's diffusivity (a geometric mean of eight cells) was off from four measured ones by a factor of 12 (from the logarithms' root mean square), within the bar of 30, being about 12 times too low at 100 °C and 19 times too high at 400. Its activation energy was 54% (0.44 eV) over the slope through those four, which misses the bar of 25%, and the other methods' were 46 to 68% over. The search was widened after the first comparison, in which HSE06 had a factor of 14 and 61%. The four are from one study, by way of a later paper's figure, of films rich in H whose ratio we took to be 1:1:1, and don't lie on one line: deuterium's slope up to 200 °C is 0.89 eV, and H's from 300 °C is 1.29. In crystalline ZnO, where we set no bar as measured slopes disagree, HSE06's diffusivity at 300 °C was about 85 times two measured ones, which traps may lower. Models of films' anneals and transistors' drift that were built on like calculations have missed their tests against measurements.", "cell": {"atoms": "In28 Sn28 O98", "side_Å": 12.64, "film's_density_g/cm³": 6.7}, "site": "cell 6, site 95, an O that was chosen at random, apart from its cell's others", "charges": [{"charge": "+1", "start": {"hydrogen_is": "a hydroxyl", "hydrogen": [{"nearest_O_Å": 0.972, "next_O_Å": 2.44, "between_those_O_Å": 2.62, "nearest_O's_metals": "Sn at 2.22 Å (6 O), In at 2.22 Å (6 O), In at 2.56 Å (6 O)", "Bader_charge_e": 0.59}]}, "search": "33 relaxations at neighbouring places, 48 NEBs and 50 saddles, after pooling with another search in this cell", "hops": [{"hop": "the proton moves to another O", "saddles_on_the_way": 1, "H_moves_Å": [1.37], "film's_change": {"furthest_move": "O by 0.28 Å"}, "saddle": {"its_unstable_mode_moves_most": "H", "hydrogen": [{"nearest_O_Å": 1.152, "next_O_Å": 1.43, "between_those_O_Å": 2.57, "nearest_O's_metals": "Sn at 2.17 Å (6 O), Sn at 2.23 Å (6 O), In at 2.25 Å (6 O)", "Bader_charge_e": 0.62}], "atoms_within_3.5_Å_of_the_moving_H_xyz": "H 0.00 0.00 0.00; O -0.84 -0.47 0.64; O 1.10 0.31 -0.87; O -1.53 -0.79 -2.06; Sn -1.47 -2.15 -0.69; Sn 0.05 -1.85 2.06; O -0.75 2.37 1.23; Sn 2.77 -0.19 0.31; O 1.96 1.65 1.13; In 0.52 -0.64 -2.69; O 1.82 -1.85 1.10; In -2.46 1.00 1.15; O 0.55 -2.48 -1.44; O -2.26 1.87 -0.89; O 0.82 -0.39 3.22; O -1.00 -3.17 0.92", "imaginary_wavenumber_cm⁻¹": 759}, "end": {"hydrogen_is": "a hydroxyl", "hydrogen": [{"nearest_O_Å": 0.988, "next_O_Å": 2.23, "between_those_O_Å": 3.14, "nearest_O's_metals": "Sn at 2.19 Å (6 O), In at 2.23 Å (6 O), Sn at 2.31 Å (6 O)", "Bader_charge_e": 0.63}]}, "end_over_the_start_eV": {"r²SCAN": 0.88, "HSE06": 0.9, "DD-PBE0": 0.91, "HISS": 0.97, "HSE06, relaxed": 0.92}, "barrier_eV": {"r²SCAN": 1.07, "HSE06": 1.13, "DD-PBE0": 1.14, "HISS": 1.29, "HSE06, relaxed": 1.07}, "barrier's_range_across_methods": {"eV": 0.23, "percent_of_their_mean": 20}, "zero-point_change_eV": -0.13, "rates": {"100 °C": {"prefactor_THz": 300.0, "log10_of_the_rate_per_second": {"r²SCAN": 0.1, "HSE06": -0.7, "DD-PBE0": -0.9, "HISS": -3.0, "HSE06, relaxed": 0.0}, "range_in_decades": 3.0, "H's_rate_over_D's": 3.8}, "250 °C": {"prefactor_THz": 90.0, "log10_of_the_rate_per_second": {"r²SCAN": 3.7, "HSE06": 3.1, "DD-PBE0": 3.0, "HISS": 1.5, "HSE06, relaxed": 3.6}, "range_in_decades": 2.2, "H's_rate_over_D's": 2.7}, "400 °C": {"prefactor_THz": 48.0, "log10_of_the_rate_per_second": {"r²SCAN": 5.7, "HSE06": 5.2, "DD-PBE0": 5.2, "HISS": 4.0, "HSE06, relaxed": 5.6}, "range_in_decades": 1.7, "H's_rate_over_D's": 2.2}}}, {"hop": "the proton moves to another O", "saddles_on_the_way": 3, "at_the_highest": "a rearrangement on the way", "H_moves_Å": [3.34], "film's_change": {"furthest_move": "In by 2.41 Å", "move_over_0.5_Å": "1 In and 3 O", "bonds_broken": "3 In–O", "bonds_made": "3 In–O"}, "saddle": {"its_unstable_mode_moves_most": "In", "hydrogen": [{"nearest_O_Å": 0.968, "next_O_Å": 2.09, "between_those_O_Å": 3.04, "nearest_O's_metals": "Sn at 2.15 Å (6 O), In at 2.17 Å (6 O)", "Bader_charge_e": 0.57}], "atoms_within_3.5_Å_of_the_moving_H_xyz": "H 0.00 0.00 0.00; O 0.27 -0.93 0.07; O -0.13 2.06 -0.36; O 1.27 0.62 2.05; In 1.93 1.77 0.15; Sn 1.99 -1.22 1.32; In -0.53 -2.15 -1.52; O -1.59 -0.35 -2.29; In -0.08 1.54 -2.52; In -2.49 -0.37 1.66; O -1.41 1.20 2.39; O -2.91 0.89 0.10; O 1.94 1.42 -1.93; O -2.48 -1.84 -0.12; O 3.12 0.08 0.25; Sn -1.79 2.52 0.90", "imaginary_wavenumber_cm⁻¹": 79}, "end": {"hydrogen_is": "a hydroxyl", "hydrogen": [{"nearest_O_Å": 0.971, "next_O_Å": 2.38, "between_those_O_Å": 2.77, "nearest_O's_metals": "In at 2.25 Å (6 O), In at 2.30 Å (5 O), In at 2.30 Å (6 O)", "Bader_charge_e": 0.59}]}, "end_over_the_start_eV": {"r²SCAN": -0.1, "HSE06": -0.1, "DD-PBE0": -0.1, "HISS": -0.12, "HSE06, relaxed": -0.13}, "barrier_eV": {"r²SCAN": 1.36, "HSE06": 1.35, "DD-PBE0": 1.35, "HISS": 1.37, "HSE06, relaxed": 1.31}, "barrier's_range_across_methods": {"eV": 0.06, "percent_of_their_mean": 4}, "zero-point_change_eV": 0.0, "rates": {"100 °C": {"prefactor_THz": 2.8, "log10_of_the_rate_per_second": {"r²SCAN": -5.9, "HSE06": -5.8, "DD-PBE0": -5.8, "HISS": -6.0, "HSE06, relaxed": -5.3}, "range_in_decades": 0.8, "H's_rate_over_D's": 1.0}, "250 °C": {"prefactor_THz": 2.9, "log10_of_the_rate_per_second": {"r²SCAN": -0.6, "HSE06": -0.5, "DD-PBE0": -0.6, "HISS": -0.7, "HSE06, relaxed": -0.2}, "range_in_decades": 0.5, "H's_rate_over_D's": 1.0}, "400 °C": {"prefactor_THz": 2.9, "log10_of_the_rate_per_second": {"r²SCAN": 2.3, "HSE06": 2.4, "DD-PBE0": 2.3, "HISS": 2.2, "HSE06, relaxed": 2.6}, "range_in_decades": 0.4, "H's_rate_over_D's": 1.0}}}, {"hop": "the proton moves to another O", "saddles_on_the_way": 4, "H_moves_Å": [2.41], "film's_change": {"furthest_move": "In by 2.18 Å", "move_over_0.5_Å": "1 In, 2 Sn and 7 O", "bonds_broken": "3 In–O and 2 Sn–O", "bonds_made": "4 In–O and 1 Sn–O"}, "saddle": {"its_unstable_mode_moves_most": "H", "hydrogen": [{"nearest_O_Å": 1.157, "next_O_Å": 1.26, "between_those_O_Å": 2.35, "nearest_O's_metals": "Sn at 2.08 Å (6 O), Sn at 2.20 Å (6 O), In at 2.38 Å (6 O)", "Bader_charge_e": 0.6}], "atoms_within_3.5_Å_of_the_moving_H_xyz": "H 0.00 0.00 0.00; O 0.69 0.46 0.81; O -0.32 -0.90 -0.83; Sn 1.63 -1.43 0.16; In -2.21 -0.62 0.07; In 1.38 1.67 -1.12; O -1.89 1.12 1.19; O -0.69 2.03 -1.54; O 2.58 -0.02 -0.95; O 0.44 -3.01 0.96; Sn 1.97 1.08 2.33; O 2.41 -0.95 2.11; Sn -2.38 2.43 -0.25; O 2.11 2.63 0.72", "imaginary_wavenumber_cm⁻¹": 960}, "end": {"hydrogen_is": "a hydroxyl", "hydrogen": [{"nearest_O_Å": 1.013, "next_O_Å": 1.47, "between_those_O_Å": 2.48, "nearest_O's_metals": "Sn at 2.08 Å (6 O), Sn at 2.29 Å (6 O), In at 2.40 Å (6 O)", "Bader_charge_e": 0.64}]}, "end_over_the_start_eV": {"r²SCAN": 0.09, "HSE06": 0.12, "DD-PBE0": 0.12, "HISS": 0.14, "HSE06, relaxed": 0.11}, "barrier_eV": {"r²SCAN": 1.47, "HSE06": 1.57, "DD-PBE0": 1.57, "HISS": 1.69}, "barrier's_range_across_methods": {"eV": 0.22, "percent_of_their_mean": 14}, "zero-point_change_eV": -0.16, "other_saddles_that_slow_it": [{"over_r²SCAN's_highest_eV": {"r²SCAN": -0.11, "HSE06": -0.21, "DD-PBE0": -0.22, "HISS": -0.32}, "imaginary_wavenumber_cm⁻¹": 79, "zero-point_change_eV": 0.0, "prefactor_THz": {"100 °C": 2.8, "250 °C": 2.9, "400 °C": 2.9}}], "rates": {"100 °C": {"prefactor_THz": 1100.0, "log10_of_the_rate_per_second": {"r²SCAN": -6.0, "HSE06": -6.3, "DD-PBE0": -6.4, "HISS": -7.8}, "range_in_decades": 1.9, "H's_rate_over_D's": 1.4}, "250 °C": {"prefactor_THz": 240.0, "log10_of_the_rate_per_second": {"r²SCAN": -0.7, "HSE06": -0.9, "DD-PBE0": -1.0, "HISS": -1.9}, "range_in_decades": 1.2, "H's_rate_over_D's": 1.3}, "400 °C": {"prefactor_THz": 110.0, "log10_of_the_rate_per_second": {"r²SCAN": 2.2, "HSE06": 2.0, "DD-PBE0": 2.0, "HISS": 1.3}, "range_in_decades": 0.9, "H's_rate_over_D's": 1.2}}, "notes": ["At the saddle, a run in relaxed HSE06 failed.", "Its rates, and H's over D's (in r²SCAN), count the other saddle given too, while the barrier and the prefactor beside them are those of r²SCAN's highest alone. A height over it is from single points at both saddles, as the search left them, with spin tested only at a narrow gap."]}], "notes": ["The search ended while the defect was still finding lower forms, so few of this one's hops were tried."]}, {"charge": "−1", "start": {"hydrogen_is": "H on metal", "hydrogen": [{"nearest_O_Å": 2.35, "its_metals": "In at 1.84 Å (5 O), In at 2.01 Å (5 O)", "Bader_charge_e": -0.42}]}, "search": "22 relaxations at neighbouring places, 9 NEBs and 16 saddles", "ionising": "It can give electrons to the conduction band, as it becomes a hydroxyl. In r²SCAN the lowest such way found has its top 0.40 eV over the start. That is only an upper bound, and has no rate, since the band lies well over its true edge at this k-point. That way is lower than any hop that was found at this charge, so in r²SCAN it would probably ionise first.", "hops": [{"hop": "H moves among the metals", "saddles_on_the_way": 1, "H_moves_Å": [1.81], "film's_change": {"furthest_move": "O by 1.26 Å", "move_over_0.5_Å": "5 O, 2 Sn and 1 In", "bonds_broken": "1 In–O and 3 Sn–O", "bonds_made": "1 In–O and 2 Sn–O"}, "saddle": {"its_unstable_mode_moves_most": "H", "hydrogen": [{"nearest_O_Å": 2.064, "its_metals": "In at 1.80 Å (5 O)", "Bader_charge_e": -0.35}], "atoms_within_3.5_Å_of_the_moving_H_xyz": "H 0.00 0.00 0.00; In -0.65 0.21 -1.66; O 0.82 -1.21 1.45; O -0.50 2.18 -0.73; O -1.86 -1.39 -0.59; Sn -0.08 -2.44 0.17; In -0.49 2.04 1.32; O 2.02 1.16 -0.91; O 1.62 -2.27 -0.99; O 1.06 -0.16 -2.94; O -0.58 0.99 3.06; Sn 2.74 -0.66 -1.72; In -0.34 -1.09 3.20; O -1.52 -2.56 1.76; O 1.82 2.28 1.91", "imaginary_wavenumber_cm⁻¹": 222}, "end": {"hydrogen_is": "H on metal", "hydrogen": [{"nearest_O_Å": 2.223, "its_metals": "In at 1.74 Å (5 O), Sn at 1.81 Å (5 O)", "Bader_charge_e": -0.42}]}, "end_over_the_start_eV": {"r²SCAN": 0.28, "HSE06": 0.36, "DD-PBE0": 0.37, "HISS": 0.42, "HSE06, relaxed": 0.39}, "barrier_eV": {"r²SCAN": 0.55, "HSE06": 0.58, "DD-PBE0": 0.58, "HISS": 0.67, "HSE06, relaxed": 0.53}, "barrier's_range_across_methods": {"eV": 0.14, "percent_of_their_mean": 23}, "zero-point_change_eV": -0.06, "rates": {"100 °C": {"prefactor_THz": 42.0, "log10_of_the_rate_per_second": {"HSE06": 5.8, "DD-PBE0": 5.7, "HISS": 4.6, "HSE06, relaxed": 6.5}, "range_in_decades": 1.8, "H's_rate_over_D's": 1.3}, "250 °C": {"prefactor_THz": 33.0, "log10_of_the_rate_per_second": {"HSE06": 7.9, "DD-PBE0": 7.9, "HISS": 7.1, "HSE06, relaxed": 8.4}, "range_in_decades": 1.3, "H's_rate_over_D's": 1.2}, "400 °C": {"prefactor_THz": 29.0, "log10_of_the_rate_per_second": {"HSE06": 9.1, "DD-PBE0": 9.1, "HISS": 8.5, "HSE06, relaxed": 9.5}, "range_in_decades": 1.0, "H's_rate_over_D's": 1.2}}, "notes": ["At the saddle, in r²SCAN, the highest filled level lies over the conduction edge or within 0.3 eV of it, so in a larger cell the band may take its electrons."]}, {"hop": "H moves among the metals", "saddles_on_the_way": 1, "H_moves_Å": [2.99], "film's_change": {"furthest_move": "O by 0.48 Å"}, "saddle": {"its_unstable_mode_moves_most": "H", "hydrogen": [{"nearest_O_Å": 2.163, "its_metals": "In at 2.02 Å (4 O), Sn at 2.03 Å (6 O)", "Bader_charge_e": -0.37}], "atoms_within_3.5_Å_of_the_moving_H_xyz": "H 0.00 0.00 0.00; In -1.65 1.09 0.40; Sn 1.79 0.78 -0.55; O 0.85 1.62 1.16; O -0.71 -2.08 0.38; O 0.62 0.10 -2.17; In 1.34 -2.18 0.75; O -1.84 1.05 -1.69; O 2.44 -1.21 -0.79; O -1.95 0.04 2.13; O 0.80 -1.57 2.65; Sn 1.21 0.41 2.95; In -1.59 -0.62 -2.92; O 2.92 0.21 1.72", "imaginary_wavenumber_cm⁻¹": 140}, "end": {"hydrogen_is": "H on metal", "hydrogen": [{"nearest_O_Å": 2.152, "its_metals": "Sn at 1.81 Å (5 O), In at 1.83 Å (5 O)", "Bader_charge_e": -0.42}]}, "end_over_the_start_eV": {"r²SCAN": 0.1, "HSE06": 0.01, "DD-PBE0": 0.01, "HISS": -0.04, "HSE06, relaxed": 0.03}, "barrier_eV": {"r²SCAN": 0.58, "HSE06": 0.53, "DD-PBE0": 0.53, "HISS": 0.57, "HSE06, relaxed": 0.57}, "barrier's_range_across_methods": {"eV": 0.05, "percent_of_their_mean": 9}, "zero-point_change_eV": -0.04, "rates": {"100 °C": {"prefactor_THz": 8.4, "log10_of_the_rate_per_second": {"r²SCAN": 5.1, "HSE06": 5.8, "DD-PBE0": 5.8, "HISS": 5.2, "HSE06, relaxed": 5.2}, "range_in_decades": 0.7, "H's_rate_over_D's": 1.4}, "250 °C": {"prefactor_THz": 6.4, "log10_of_the_rate_per_second": {"r²SCAN": 7.2, "HSE06": 7.7, "DD-PBE0": 7.7, "HISS": 7.3, "HSE06, relaxed": 7.3}, "range_in_decades": 0.5, "H's_rate_over_D's": 1.3}, "400 °C": {"prefactor_THz": 5.6, "log10_of_the_rate_per_second": {"r²SCAN": 8.4, "HSE06": 8.8, "DD-PBE0": 8.8, "HISS": 8.4, "HSE06, relaxed": 8.5}, "range_in_decades": 0.4, "H's_rate_over_D's": 1.2}}}]}], "note_on_the_runs": "A run of rough relaxations has up to four, with the time of all and the steps of the longest.", "run_times": ["rough r²SCAN relaxations of a search, in our DFT code, 16 runs (155 atoms): 87 to 2,151 s each on 4 vCPUs (AMD EPYC, Intel Xeon).", "rough r²SCAN bands, with their saddles and descents, in our DFT code, 57 runs (155 atoms): 254 to 3,288 s each on 4 vCPUs (AMD EPYC, AMD EPYC 9755, Intel Xeon).", "r²SCAN saddle search and single point, in our DFT code, 6 runs (155 atoms): 190 to 915 s each on 8 vCPUs (AMD EPYC, Intel Xeon).", "a rough r²SCAN saddle and its descents, in our DFT code (155 atoms): 225 s on 4 vCPUs (AMD EPYC).", "single points in HSE06, DD-PBE0, HISS, with the search for lower states, in our DFT code, 10 runs (155 atoms): 35 to 51 s each on one H100.", "HSE06 saddle search and single point, in our DFT code, 4 runs (155 atoms): 28 to 45 s each on one H100.", "r²SCAN relaxation and single point, in our DFT code, 5 runs (155 atoms): 152 to 456 s each on 8 vCPUs (AMD EPYC, Intel Xeon).", "HSE06 relaxation and single point, in our DFT code, 5 runs (155 atoms): 21 to 32 s each on one H100.", "the whole cell's rough r²SCAN force constants, by finite differences, in our DFT code, 7 runs (155 atoms): 152 to 189 s each on one H100.", "single points in r²SCAN, HSE06, DD-PBE0, HISS, with the search for lower states, in our DFT code, 2 runs (155 atoms): 47 to 51 s each on one H100."]}